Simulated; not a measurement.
{"formula": "Ca8Ir2Sn", "space_group": "C2", "property": "Bader charges", "method": {"name": "r²SCAN, with Bader's analysis of the density", "program": "our DFT code", "known_error": "In our tests on over 100 crystals, our DFT code's and VASP's mean charges of an element differed by 0.01 e in the median, and by about 0.3 e at most, in perchlorates, where our DFT code's match a calculation with all the electrons."}, "notes": ["Sites are numbered by element in the order of the structure's list, and are given only where an element's atoms differ by 0.05 e or more.", "A Bader charge is not an oxidation state: in a salt it's usually smaller, and in an alloy it also counts how the atoms share the space.", "Our own script averages the atoms' charges, and gives any maximum of the density on a bond between two like atoms of a non-metal or metalloid to those atoms.", "Electrons between the atoms, as in an electride, count as an atom's unless the density has a maximum there.", "The values leave out spin–orbit coupling."], "structure": {"cell": {"a": 9.221, "b": 13.581, "c": 6.721, "beta": 124.71}, "sites": [["Ca", "4c", 0.1057, 0, 0.3084], ["Ca", "4c", 0.1534, 0.3689, 0.8996], ["Ca", "4c", 0.2045, 0.642, 0.0151], ["Ca", "4c", 0.2104, 0.7482, 0.5155], ["Ir", "2a", 0, 0.1948, 0], ["Ir", "2a", 0, 0.8169, 0], ["Sn", "2b", 0, 0.5438, 0.5]], "relaxed_in": "r²SCAN", "starting_structure": "a calculated one from the Alexandria database"}, "values": {"mean_charges_e": {"Ca": 1.12, "Ir": -3.24, "Sn": -2.5}, "charges_of_unlike_sites_e": {"Ca1": 0.99, "Ca2": 1.2, "Ca3": 1.12, "Ca4": 1.19, "Ir1": -3.12, "Ir2": -3.36}, "mean_basin_volumes_Å3": {"Ca": 20.8, "Ir": 58.8, "Sn": 62.2}}, "ground_state": {"method": "r²SCAN", "program": "our DFT code", "energy_above_hull_meV_per_atom": 89, "magnetic_order": "none"}, "run_times": {"this_property": ["Our DFT code, r²SCAN single point with Bader charges (11 atoms, 288 k-points): 32 s on 16 vCPUs (AMD EPYC)."]}}